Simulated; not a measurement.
{"formula": "NH4MnAs3S6", "space_group": "R3", "property": "relaxed structure and formation energy", "method": {"name": "r²SCAN", "program": "dft", "known_error": "On compounds other than oxides and halides in our tests, it missed measured formation enthalpies by 0.06 eV per atom and volumes by 1.6% on average. Its competing phases and elements may have used any of our builds. Put on one zero, their energies agreed within 0.13 meV per atom in nine of ten, but about one magnetic run in fifty ended in another state."}, "notes": ["A learned potential took the relaxation's first steps, and DFT finished it. No distortion of lower symmetry was looked for, except any that an order of spins or orbitals brings, so the crystal may be unstable against one.", "The hull is built from a list of measured and predicted phases of these elements, in the same method. Most of those were relaxed by a learned potential and then loosely by DFT, which in a few left the potential's cell as it was.", "In our tests the cohesive energies of 22 transition metals missed by 0.4 eV per atom on average, and a compound carries its elements' errors in proportion.", "The formation energy leaves out zero-point energy, which matters with so much hydrogen, and in our tests those of compounds rich in N–H bonds lay 0.06 to 0.19 eV per atom below their measured enthalpies.", "A label such as H1 counts that element's sites, in the structure's order.", "Our list of phases has no other structure of this formula, so none was compared.", "Its gap is called direct or indirect in the zone of the magnetic cell, which is twice as large as the crystal's primitive cell and folds its bands.", "r²SCAN can choose the wrong magnetic order, or give one to a crystal that really has none."], "caution": "Some of these results are doubtful; see the notes after them.", "values": {"formation_energy_eV_per_atom": -0.382, "energy_above_hull_meV_per_atom": 0, "cohesive_energy_eV_per_atom": 3.3, "band_gap_eV": 2.06, "gap_is_direct": false, "least_direct_gap_eV": 2.09, "density_g_per_cm3": 2.96, "volume_Å3_per_atom": 18.35, "magnetic_order": "antiferromagnetic", "kind_of_order_is_decided_in_this_method": true, "net_moment_μB_per_formula_unit": 0.0, "dimensions_of_bonding": 3, "is_polar": true, "nearest_neighbours_Å": {"N–H": 1.02, "As–S": 2.18, "Mn–S": 2.51}, "neighbours": {"N": "4 H (1 at 1.02 and 3 at 1.03 Å)", "H1": "1 N at 1.02 Å, facing 3 S at 2.85 Å (N–H···S 131°)", "H2": "1 N at 1.03 Å, facing 1 S at 2.48 Å (N–H···S 169°)", "Mn": "6 S (3 at 2.51 and 3 at 2.73 Å) [MnS₆ octahedron, angles 78 to 95°]", "As": "3 S (1 at 2.18, 1 at 2.32 and 1 at 2.34 Å) [AsS₃ trigonal pyramid]", "S1": "2 As at 2.32 and 2.34 Å (91° apart) and 1 Mn at 2.73 Å", "S2": "1 As at 2.18 Å and 1 Mn at 2.51 Å (As–S–Mn 102°)"}, "lowest_mixture_of_other_formulas": [{"formula": "As2S3", "space_group": "P2_1/c", "share_of_atoms": 0.5, "formation_energy_eV_per_atom": -0.168, "structure_is_from": "the Materials Project"}, {"formula": "(NH4)2S", "space_group": "Fm-3m", "share_of_atoms": 0.367, "formation_energy_eV_per_atom": -0.358, "structure_is_from": "OQMD"}, {"formula": "MnS", "space_group": "F-43m", "share_of_atoms": 0.133, "formation_energy_eV_per_atom": -1.12, "structure_is_from": "the Materials Project"}], "energy_above_that_mixture_meV_per_atom": -18}, "measured": ["Measured at 93 K: a = 9.187 Å and c = 10.854 Å (Xiong et al., Journal of the American Chemical Society, 2013; COD 4119243). The relaxed volume is 4.1% larger. In the measured cell, the relaxed fractional coordinates put every atom but H within 0.05 Å of its measured place, and every H within 0.12 Å. A measured place of H is often rough, above all where it was found with X-rays, which hardly see H and put it too near the atom that it is bonded to.", "Measured: band gap 2.08 eV (optical absorption edge).", "Measured: volume 17.63 Å³/atom (93 K, diffraction)."], "structure": {"cell": {"a": 9.262, "c": 11.117}, "sites": [["N", "3a", 0, 0, 0], ["H", "3a", 0, 0, 0.0922], ["H", "9b", 0.0488, 0.1214, 0.9707], ["Mn", "3a", 0, 0, 0.3807], ["As", "9b", 0.15, 0.4415, 0.3285], ["S", "9b", 0.0454, 0.8108, 0.5488], ["S", "9b", 0.1305, 0.4156, 0.9282]], "relaxed_in": "r²SCAN", "before_relaxation": {"source": "a measured one from the Crystallography Open Database", "space_group": "R3", "cell": {"a": 9.187, "c": 10.854}, "sites": [["N", "3a", 0, 0, 0], ["H", "3a", 0, 0, 0.0854], ["H", "9b", 0.0403, 0.1067, 0.9742], ["Mn", "3a", 0, 0, 0.3814], ["As", "9b", 0.1486, 0.4415, 0.3328], ["S", "9b", 0.0435, 0.8079, 0.5523], ["S", "9b", 0.1292, 0.4119, 0.9266]]}}, "notes_on_the_results": {"notes": ["Through its 6 S, Mn shares edges with 3 As, and corners with 3 As. Through its 3 S, As shares an edge with 1 Mn, and corners with 1 Mn and 2 As (As–S–As 91°). That count leaves out N.", "The formation energy is relative to N₂ molecules, H₂ molecules, antiferromagnetic δ-Mn (lower in r²SCAN than its usual form), black As (not its usual form) and orthorhombic S₈.", "The MnS in the mixture lies 45 meV per atom below its usual form, which is in space group Fm-3m (COD 9008675).", "The relaxed crystal is itself among the listed phases, and the Materials Project or the COD lists a sample in its space group.", "Without a U, the gap in r²SCAN of a compound with moments on an open d shell can be several times too narrow."]}, "run_times": {"relaxation_and_ground_state": ["r²SCAN single point, 3 runs (spin-polarised): from 12 s (15 atoms, 32 k-points, light settings) to 15 s (30 atoms, 16 k-points, light settings) on 4 vCPUs (AMD EPYC), summing to 40 s.", "r²SCAN single point, 2 runs (30 atoms, 16 k-points, spin-polarised, light settings): 10 to 16 s each on 16 vCPUs (AMD EPYC).", "r²SCAN relaxation, 4 runs (spin-polarised): from 14 s (15 atoms, 128 k-points, 2 steps) to 60 s (30 atoms, 64 k-points, 2 steps) on 16 vCPUs (AMD EPYC), summing to 1.9 min.", "r²SCAN single point with band energies, 3 runs (30 atoms, 64 k-points, spin-polarised): from 48 s (bands at 30 k-points) to 92 s (bands at 85 k-points) on 16 vCPUs (AMD EPYC), summing to 3.5 min.", "Together these used 95 vCPU-minutes."]}}